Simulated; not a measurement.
{"formula": "Y3CSe", "space_group": "C2/c", "property": "magnetic ground state among collinear orders", "method": {"name": "r²SCAN", "program": "dft", "known_error": "On metals with no moment on V to Ni or in an f shell in our tests, it told rightly whether a magnet has a net moment or is an antiferromagnet in 4 of 7, gave moments to 7 of 18 that have no magnetic order, and made weak magnets' moments several times too large. Its competing phases and elements may have used any of our builds. Put on one zero, their energies agreed within 0.13 meV per atom in nine of ten, but about one magnetic run in fifty ended in another state."}, "notes": ["The moments are spins alone, and a site's is that within a sphere whose radius is about 0.4 of its atom's shortest bond.", "A label such as Y3 counts that element's sites, in the structure's order.", "The polarisation is averaged over about 0.1 eV."], "caution": "Some of these results are doubtful; see the notes after them.", "values": {"magnetic_order": "ferromagnetic", "kind_of_order_is_decided_in_this_method": true, "net_moment_μB_per_formula_unit": 0.18, "magnetisation_T": 0.018, "site_moments_μB": {"Y3": 0.04}, "spin_polarisation_at_fermi_level_percent": 4, "list_of_orders": [{"order": "parallel spins", "energy_meV_per_magnetic_atom": 0}, {"order": "no moments", "energy_meV_per_magnetic_atom": 7.0}]}, "structure": {"cell": {"a": 13.036, "b": 11.334, "c": 6.505, "beta": 98.37}, "sites": [["Y", "8f", 0.104, 0.0819, 0.1103], ["Y", "8f", 0.103, 0.2381, 0.6107], ["Y", "8f", 0.111, 0.3983, 0.1316], ["C", "4e", 0, 0.252, 0.25], ["C", "4e", 0, 0.921, 0.25], ["Se", "8f", 0.2459, 0.4179, 0.5133]], "relaxed_in": "r²SCAN", "starting_structure": "a calculated one from the Alexandria database"}, "ground_state": {"method": "r²SCAN", "program": "dft", "energy_above_hull_meV_per_atom": 54}, "notes_on_the_results": {"notes": ["By their coarse meshes of k-points, the list's energies can be several meV off.", "DFT often gives a metal weak moments that the real one lacks, so this one's may not be real.", "This is the lowest state found from eight collinear starts. The list's distances and energies, per magnetic atom, are from rougher runs with fewer k-points, on the structure relaxed from parallel spins. With the full k-points, and relaxed only where that promised a gain, the best other state lies 5.8 meV per magnetic atom higher. Most of the moment lies outside the spheres of the atoms that count as magnetic, so these energies aren't couplings between those atoms' spins. The atoms that count as magnetic here are 1/3 of the Y."]}}